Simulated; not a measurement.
{"formula": "MoB2", "space_group": "P6_3/mmc", "property": "electric field gradients and quadrupole couplings", "method": {"name": "r²SCAN", "program": "dft", "known_error": "In our tests on 74 crystals, 83 quadrupole couplings of various elements lay typically 10% from the measured ones, and within 25% four times in five, though small ones can be far off."}, "notes": ["The gradients are for atoms at rest. Vzz is the tensor's principal value of largest size. A coupling is the size of eQVzz/h, for the isotope's tabulated quadrupole moment Q (Stone, IAEA, INDC(NDS)-0833, 2021). A site's number counts its element's sites in the structure's order."], "caution": "Some of these results are doubtful; see the notes after them.", "structure": {"cell": {"a": 3.014, "c": 13.918}, "sites": [["Mo", "4f", "1/3", "2/3", 0.6364], ["B", "2b", 0, 0, 0.25], ["B", "2c", "1/3", "2/3", 0.25], ["B", "4f", "1/3", "2/3", 0.0228]], "relaxed_in": "r²SCAN", "starting_structure": "a calculated one from the Alexandria database"}, "values": {"sites": {"Mo": {"Vzz_1e21_V_per_m2": -4.45, "asymmetry": 0.0, "isotope": "95Mo", "quadrupole_coupling_size_MHz": 2.37, "highest_NQR_line_MHz": 0.71}, "B1": {"Vzz_1e21_V_per_m2": 0.03}, "B2": {"Vzz_1e21_V_per_m2": 0.25, "asymmetry": 0.0, "Vzz_axis": "along c", "isotope": "11B", "quadrupole_coupling_size_MHz": 0.247, "highest_NQR_line_MHz": 0.124}, "B3": {"Vzz_1e21_V_per_m2": -0.77, "asymmetry": 0.0, "Vzz_axis": "along c", "isotope": "11B", "quadrupole_coupling_size_MHz": 0.757, "highest_NQR_line_MHz": 0.379}}}, "ground_state": {"method": "r²SCAN", "program": "dft", "energy_above_hull_meV_per_atom": 0, "magnetic_order": "none"}, "notes_on_the_results": {"notes": ["At B1, a coarser mesh of k-points changes the gradient by 21%.", "By Löwdin's projections, B1's p orbital along the axis of Vzz holds 0.91 electrons, and the two across it 0.84 each on average; B2's p orbital along the axis of Vzz holds 0.88 electrons, and the two across it 0.86 each on average; B3's p orbital along the axis of Vzz holds 0.94 electrons, and the two across it 0.76 each on average. These counts move charge from anions to cations, so they compare only between sites with like neighbours, and to about 0.03 electron. In our tests an imbalance of under 0.2 electron followed the gradient poorly.", "At Mo, a coarser mesh of k-points may change the gradient by up to a quarter, or by 0.04 × 10²¹ V/m² where it is small.", "At B1 the asymmetry comes out as 0.00, with Vzz along c, and 11B's coupling and highest NQR line as 0.033 and 0.017 MHz. Only Vzz is given as a value, and it shows only that the gradient is near zero, since in a metal so small a one may be mostly the k-mesh's noise."]}, "run_times": {"this_property": ["r²SCAN single point with electric field gradients (12 atoms, 2,205 k-points): 5 s on 16 vCPUs (AMD EPYC).", "r²SCAN single point with electric field gradients (12 atoms, 1,024 k-points): 10 s on 4 vCPUs (AMD EPYC).", "r²SCAN single point (12 atoms, 1,024 k-points): 15 s on 4 vCPUs (AMD EPYC).", "Together these used 3.0 vCPU-minutes."]}}